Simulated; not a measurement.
{"formula": "TmHO", "space_group": "F-43m", "property": "orbital make-up of the electronic states", "method": {"name": "r²SCAN, with Löwdin's projections of the states", "program": "our DFT code", "known_error": "In our tests on 61 crystals, our DFT code and VASP agreed within 0.05 eV on a centre and 1 point on a share nine times in ten, but another choice of orbitals often changes a share by 10 to 60% of itself, and typically moves a centre by 0.1 eV, or by 0.3 for an early metal's d and 0.7 for a metal's p."}, "notes": ["Our DFT code projects the states on free atoms' orbitals, made orthogonal by Löwdin's method, and our own script averages over energy, so counts and shares are approximate.", "A shell's centre is the mean energy of the middle 80% of its filled states, over all its element's atoms, and its marks are the means around their 10% and 90% points. Its count includes its share of the bonds, so a formally empty shell has one too.", "What a shell has below the lowest energy that is counted, as in the 2s bands of N, O and F, is left out, so its count can be short.", "Energies are from the valence-band top, and states are counted down to −12 eV. A shell may have gaps between its marks, so its centre is a mean and needn't be a level. Weight in a distant band can pull a mark far out, and the centre too.", "The shares of the highest filled and the lowest empty state are means over any states that are degenerate with them. Those within 0.3 eV can differ, since a flatter band nearby can outweigh that state.", "The rest of the states lies in shells that aren't named, such as most elements' outer s, or in no orbital, as between the atoms. Most metals' empty p shells aren't projected on, so their neighbours' counts and shares take in part of that weight.", "The d shell of Tm is wide enough to take in part of the neighbours' states, so its weight in the filled states can be too high.", "The remaining notes are on the crystal's structure and ground state.", "Tm is calculated as trivalent, with its 4f electrons held in the core, so their moment and levels are left out. Its PAW file is pslibrary's, regenerated with an added f projector that was set by agreement with VASP.", "Tm's empty 4f level may really lie below the conduction band, and narrow the gap.", "The gap in r²SCAN is usually too narrow, unless a real 4f level lies inside it."], "structure": {"cell": {"a": 5.162}, "sites": [["Tm", "4a", 0, 0, 0], ["O", "4c", 0.25, 0.25, 0.25], ["H", "4d", 0.75, 0.75, 0.75]], "relaxed_in": "r²SCAN", "starting_structure": "a calculated one from the Alexandria database"}, "values": {"filled_shells": {"Tm 5d": {"electrons_per_atom": 1.4, "centre_eV": -2.73, "lower_mark_eV": -4.2, "upper_mark_eV": -1.0}, "O 2p": {"electrons_per_atom": 4.9, "centre_eV": -2.5, "lower_mark_eV": -3.9, "upper_mark_eV": -0.8}, "H 1s": {"electrons_per_atom": 1.2, "centre_eV": -1.98, "lower_mark_eV": -4.3, "upper_mark_eV": -0.2}}, "shares_within_0.3_eV_of_the_valence_band_top_percent": {"O 2p": 51, "H 1s": 37, "Tm 5d": 9, "the rest": 4}, "shares_within_0.3_eV_of_the_conduction_band_bottom_percent": {"Tm 5d": 80, "O 2p": 9, "the rest": 11}, "shares_of_the_highest_filled_state_percent": {"O 2p": 52, "H 1s": 35, "Tm 5d": 9, "the rest": 4}, "shares_of_the_lowest_empty_state_percent": {"Tm 5d": 80, "O 2p": 5, "the rest": 14}}, "ground_state": {"method": "r²SCAN", "program": "our DFT code", "energy_above_hull_meV_per_atom": 0, "magnetic_order_without_4f_moments": "none"}, "run_times": {"this_property": ["Our DFT code, r²SCAN single point with density of states (3 atoms, 9×9×9 k-mesh, 19×19×19 k-mesh for the density of states): 6 s on 4 vCPUs (Intel Xeon)."]}}